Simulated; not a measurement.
{"formula": "Ba4Pd2O", "space_group": "I4/mmm", "property": "orbital make-up of the electronic states", "method": {"name": "r²SCAN, with Löwdin's projections of the states", "program": "our DFT code", "known_error": "In our tests on 61 crystals, our DFT code and VASP agreed within 0.05 eV on a centre and 1 point on a share nine times in ten, but another choice of orbitals often changes a share by 10 to 60% of itself, and typically moves a centre by 0.1 eV, or by 0.3 for an early metal's d and 0.7 for a metal's p."}, "notes": ["Our DFT code projects the states on free atoms' orbitals, made orthogonal by Löwdin's method, and our own script averages over energy, so counts and shares are approximate.", "A shell's centre is the mean energy of the middle 80% of its filled states, over all its element's atoms, and its marks are the means around their 10% and 90% points. Its count includes its share of the bonds, so a formally empty shell has one too.", "What a shell has below the lowest energy that is counted, as in the 2s bands of N, O and F, is left out, so its count can be short.", "Energies are from the Fermi level, and states are counted down to −12 eV, or −17 for Ba 5p. A shell may have gaps between its marks, so its centre is a mean and needn't be a level. Weight in a distant band can pull a mark far out, and the centre too.", "Densities of states are of both spins, and are converged to about 5%, except beside narrow peaks and in dips. Those at the Fermi level are averaged over about 0.1 eV, so beside a steep edge they take in its tail.", "The rest of the states lies in shells that aren't named, such as most elements' outer s, or in no orbital, as between the atoms. Most metals' empty p shells aren't projected on, so their neighbours' counts and shares take in part of that weight.", "The empty d shell of Ba is projected on for the shares, and not for the counts.", "The d shell of Ba is wide enough to take in part of the neighbours' states, so its weight at the Fermi level can be too high.", "These states are calculated without spin–orbit coupling, which would split Ba 5p."], "structure": {"cell": {"a": 5.21, "c": 16.55}, "sites": [["Ba", "4c", 0, 0.5, 0], ["Ba", "4e", 0, 0, 0.1783], ["Pd", "4e", 0, 0, 0.3676], ["O", "2a", 0, 0, 0]], "relaxed_in": "r²SCAN", "starting_structure": "a calculated one from the Alexandria database"}, "values": {"filled_shells": {"Ba 5p": {"electrons_per_atom": 5.9, "centre_eV": -14.15, "lower_mark_eV": -14.6, "upper_mark_eV": -13.3}, "Pd 4d": {"electrons_per_atom": 9.7, "centre_eV": -2.51, "lower_mark_eV": -2.7, "upper_mark_eV": -2.3}, "O 2p": {"electrons_per_atom": 5.3, "centre_eV": -3.64, "lower_mark_eV": -4.2, "upper_mark_eV": -2.7}}, "states_at_the_fermi_level_per_eV_per_atom": 0.64, "mean_states_per_eV_per_atom_in_ranges_from_the_fermi_level": {"−1.5 to 0 eV": 0.19, "−0.3 to 0 eV": 0.65, "0 to 0.3 eV": 0.5, "0 to 1.5 eV": 0.74}, "shares_at_the_fermi_level_percent": {"Ba 5d": 63, "Pd 4d": 5, "O 2p": 1, "the rest": 31}, "states_at_the_fermi_level_per_eV_per_atom_of_its_element": {"Ba 5d": 0.7, "Pd 4d": 0.11, "O 2p": 0.047}}, "ground_state": {"method": "r²SCAN", "program": "our DFT code", "energy_above_hull_meV_per_atom": 79, "magnetic_order": "none"}, "notes_on_the_results": {"notes": ["Within 1.5 eV of the Fermi level the density of states, per eV and atom and averaged over about 0.1 eV, is highest (1.05) at +0.60 eV. It stays above half of that from +0.28 to +1.33 eV. Unaveraged, it is under 0.002, as in a gap or a very light band, from about −1.42 to −0.82 eV."]}, "run_times": {"this_property": ["Our DFT code, r²SCAN single point with density of states, 2 runs (7 atoms, 7×7×7 k-mesh, 13×13×13 k-mesh for the density of states): 15 s each on 16 vCPUs (AMD EPYC).", "Of these, the runs added for the analysis of the shells (methods run: r²SCAN) used 4.0 vCPU-minutes.", "Of these, the runs added for the analysis of the Fermi level (methods run: r²SCAN) used 4.0 vCPU-minutes.", "A calculation may also rest on runs that weren't added for it."]}}